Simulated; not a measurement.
{"material": "amorphous SiO₂/largely crystalline HfO₂ with an oxide layer of 75% Ta and 25% Al", "family": "dipole layers between amorphous silica and largely crystalline hafnia", "design": {"dopant": "Al", "codopant": "Ta", "share": 75}, "added_cations_1e14_per_cm2": {"Al": 1.81, "Ta": 5.44}, "method": "Learned potentials made this structure. NEP89 quenched the two films, and PET-MAD relaxed them, and then, with every mass set to 25 u, melted the middle of the stack at 5000 K, held it at 3200 K for 4.5 ps, cooled it to 1400 K in 9 ps and then to 100 K, and relaxed it. r²SCAN at 500 eV (PAW, Γ point, dipole correction) then relaxed it for up to 12 steps, towards 0.12 eV/Å. Atoms tagged 0 stayed where the potentials put them, and those tagged 2 moved as one body. The undoped stacks' and crystalline oxides' values were calculated beforehand in the DFT code, with the same PAW files. A threshold shift is the vacuum step of a blank, which is the same stack with a layer of HfO₂, less this stack's.", "check_against_measurements": "This method missed its check: for six elements, differences between mean shifts were 0.32 V off, where 0.25 was allowed and predicting no change gives 0.44. That supports a large change's direction, and not its size. The other quantities are unchecked. Measured with Al alone, in other stacks: +40 mV for each 10¹⁴/cm² (Suarez-Segovia et al., IEEE Electron Device Letters), and +0.12 V for 0.56 nm of its oxide (Zheng et al., IEEE Transactions on Electron Devices, 2022).", "limits": "There is no silicon channel, gate metal or fixed charge, and the layer was put at the interface by hand. The potentials have no explicit long-range electrostatics. PET-MAD's energies favour large dipoles more than r²SCAN's do, so it probably exaggerates differences between layers. The slab's free faces can set its gap. The melt's height is fixed by an assumed volume for each oxide, which the added thickness mostly repeats.", "note": "This is one small glass. Its step scatters from glass to glass by 0.6 to 1.2 V, depending on the layer, so only the mean of many is a prediction. A state's shares are as the DFT code divides it among the atoms, and another division would give other shares.", "zero_of_the_shifts": "The blank only adds HfO₂ to HfO₂, which should shift nothing, yet its vacuum step lies 0.26 ± 0.05 V from that of the stack with no layer, for an unknown cause. So the zero of these shifts is unsure by about that much, and those from the blank were mostly more negative than the measured ones.", "threshold_shift_of_all_cells_V": {"mean": 0.017, "standard_error": 0.079, "cells": 126, "mean_from_the_stack_with_no_layer": 0.278}, "r2SCAN": {"vacuum_step_hafnia_less_silica_eV": -1.98, "slab_gap_eV": 4.112, "highest_filled_state_shares": {"O": 0.95, "Si": 0.02, "Hf": 0.02, "Ta": 0.01, "Al": 0.0}, "lowest_empty_state_shares": {"O": 0.33, "Si": 0.0, "Hf": 0.14, "Ta": 0.52, "Al": 0.0}, "threshold_shift_V": 0.421, "largest_force_left_eV_per_angstrom": 0.113, "dopants": {"Al": {"effective_coordination_number": 4.68, "oxygen_bond_angstrom": 1.855, "share_of_its_oxygens_on_Si": 0.2, "share_of_its_oxygens_on_Hf": 0.8}, "Ta": {"effective_coordination_number": 5.23, "oxygen_bond_angstrom": 1.956, "share_of_its_oxygens_on_Si": 0.23, "share_of_its_oxygens_on_Hf": 0.67}}, "Si_O_Si_bridges": 41, "oxygens_on_one_Si": 14, "O_O_bonds": 0}, "structure_from_the_learned_potentials": {"cell_angstrom": [10.5, 10.5, 30.0], "elements": "O O Si O O O O Si Si O O Si O O O Si O O Si Si Si O O Si O O O Si O O Si Si O O O O O Si Si O O O Si Si O O Si O O Si O O O O O O O O O Si O Si Si O O O O Si Si O O Si O Hf O Hf O Hf Hf O O Hf Hf O O O O Hf O O O O O O O Hf O Hf O Hf O Hf O O Hf O O Hf O O O Hf O Hf O O O O O Hf O O O Hf O O O O Hf Hf O Hf Hf Hf O O O Hf O O O O O Hf O O Ta O O O O O O Ta Al O Al Ta O O O O Ta O O O Ta O O Ta", "tags": "01110100010100111001001000001100110001001010111011101010000110101111011111221112112122221122211211111212211122222222111112111212122112122221122211111111111111111111111111", "positions_angstrom": [[2.293, 9.936, 7.469], [7.616, 0.617, 10.439], [3.222, 6.548, 11.718], [6.136, 4.056, 13.366], [10.026, 10.475, 7.674], [8.056, 5.478, 12.376], [7.614, 9.796, 6.365], [3.198, 8.731, 6.874], [0.568, 2.601, 8.942], [0.355, 10.009, 13.902], [9.346, 1.275, 5.577], [4.167, 1.231, 11.757], [1.461, 1.271, 8.95], [9.196, 4.045, 5.708], [3.551, 6.358, 13.284], [5.21, 5.523, 9.673], [5.356, 1.188, 12.899], [6.15, 9.936, 8.521], [1.002, 10.329, 8.368], [7.015, 4.264, 12.015], [3.392, 6.002, 7.751], [3.493, 7.612, 8.027], [1.005, 2.259, 19.361], [0.441, 7.893, 6.074], [5.853, 1.203, 6.559], [0.282, 7.858, 7.716], [1.754, 5.787, 7.817], [6.083, 5.442, 7.016], [2.562, 5.144, 11.315], [4.862, 0.334, 10.603], [0.398, 6.431, 8.526], [9.341, 2.633, 6.498], [4.486, 6.644, 10.644], [3.652, 2.656, 11.153], [2.081, 8.043, 5.802], [0.166, 2.857, 7.4], [4.703, 9.292, 6.393], [2.309, 3.604, 11.04], [6.062, 10.117, 6.904], [10.09, 9.16, 5.493], [4.63, 3.88, 15.416], [6.029, 2.026, 9.02], [9.65, 10.046, 12.78], [9.2, 10.286, 6.269], [0.965, 9.402, 9.724], [1.511, 3.678, 9.633], [0.754, 8.232, 10.816], [9.614, 5.577, 7.93], [10.443, 4.948, 13.351], [0.579, 6.734, 17.107], [9.676, 2.402, 9.789], [6.267, 6.156, 8.459], [5.158, 0.37, 15.762], [4.55, 5.86, 6.549], [10.092, 8.746, 11.85], [10.116, 6.56, 5.562], [7.469, 5.895, 6.243], [5.995, 3.833, 7.02], [8.076, 2.392, 7.477], [6.181, 0.561, 9.685], [1.291, 3.039, 12.151], [9.087, 5.544, 6.354], [8.726, 1.742, 10.922], [3.85, 4.76, 8.72], [2.175, 7.801, 11.526], [5.918, 9.008, 14.337], [6.098, 4.606, 10.678], [0.769, 3.566, 13.582], [6.465, 2.39, 7.502], [7.885, 2.917, 11.665], [0.307, 6.822, 10.074], [8.941, 5.422, 13.762], [4.078, 1.637, 18.526], [8.097, 0.674, 20.364], [4.719, 0.518, 22.498], [8.211, 1.78, 24.076], [9.979, 7.215, 20.442], [1.208, 5.992, 20.379], [1.354, 0.631, 20.417], [6.457, 2.931, 24.505], [6.417, 1.917, 19.98], [9.953, 8.661, 19.057], [9.957, 4.366, 22.974], [8.087, 4.305, 18.872], [4.718, 5.768, 22.492], [9.964, 0.49, 24.451], [1.208, 0.524, 22.493], [4.713, 7.028, 24.074], [9.101, 2.028, 19.425], [1.989, 3.996, 14.62], [9.967, 8.181, 24.504], [8.214, 8.496, 22.69], [4.716, 8.495, 22.685], [4.907, 9.689, 19.012], [1.301, 7.206, 18.55], [4.712, 1.78, 24.077], [6.498, 4.648, 20.831], [4.718, 5.851, 20.372], [4.836, 7.238, 18.853], [4.371, 2.104, 16.612], [2.66, 3.223, 17.121], [1.209, 1.781, 24.075], [7.091, 1.894, 14.982], [1.208, 3.248, 22.684], [1.21, 7.031, 24.07], [2.937, 7.095, 20.503], [6.504, 7.19, 20.66], [8.154, 6.844, 16.601], [6.468, 0.49, 24.448], [4.711, 3.242, 22.682], [2.96, 5.738, 24.436], [9.964, 9.618, 22.977], [8.207, 5.774, 22.493], [2.96, 4.361, 22.971], [8.208, 3.247, 22.686], [1.202, 5.771, 22.49], [4.758, 4.276, 19.06], [3.057, 1.874, 20.754], [8.129, 9.682, 18.961], [3.303, 5.535, 15.05], [2.925, 4.629, 20.848], [2.961, 8.178, 24.502], [9.848, 5.653, 17.332], [4.727, 0.749, 20.316], [9.931, 4.64, 20.765], [6.462, 5.738, 24.45], [6.93, 5.361, 16.373], [6.461, 8.18, 24.507], [2.852, 3.27, 19.205], [6.467, 9.614, 22.979], [8.219, 0.523, 22.495], [3.054, 8.561, 19.037], [8.197, 5.81, 20.341], [6.46, 4.365, 22.976], [1.216, 4.63, 18.904], [9.959, 2.932, 24.504], [2.961, 0.489, 24.444], [8.213, 7.028, 24.078], [2.96, 2.93, 24.502], [0.313, 2.302, 14.456], [1.22, 9.728, 18.953], [1.213, 8.498, 22.68], [9.958, 5.74, 24.446], [2.964, 9.614, 22.977], [2.496, 1.278, 15.563], [2.877, 0.572, 12.502], [2.137, 0.055, 14.159], [6.51, 8.362, 17.052], [10.048, 8.079, 17.023], [8.404, 4.166, 14.643], [8.821, 6.737, 14.698], [8.168, 10.137, 13.474], [9.728, 0.895, 11.879], [10.013, 3.555, 18.67], [1.36, 2.739, 15.917], [6.204, 2.893, 17.211], [6.425, 3.466, 18.957], [6.657, 3.777, 15.292], [1.711, 6.369, 16.044], [6.457, 9.87, 20.853], [8.031, 7.169, 18.723], [10.443, 2.956, 17.016], [4.832, 8.681, 15.949], [4.591, 6.87, 15.764], [3.383, 8.947, 17.123], [3.172, 9.166, 14.585], [6.417, 8.434, 19.19], [9.962, 10.113, 20.796], [3.018, 9.844, 20.767], [6.464, 0.32, 14.154]]}, "structure_after_r2SCAN": {"cell_angstrom": [10.5, 10.5, 30.0], "elements": "O O Si O O O O Si Si O O Si O O O Si O O Si Si Si O O Si O O O Si O O Si Si O O O O O Si Si O O O Si Si O O Si O O Si O O O O O O O O O Si O Si Si O O O O Si Si O O Si O Hf O Hf O Hf Hf O O Hf Hf O O O O Hf O O O O O O O Hf O Hf O Hf O Hf O O Hf O O Hf O O O Hf O Hf O O O O O Hf O O O Hf O O O O Hf Hf O Hf Hf Hf O O O Hf O O O O O Hf O O Ta O O O O O O Ta Al O Al Ta O O O O Ta O O O Ta O O Ta", "tags": "01110100010100111001001000001100110001001010111011101010000110101111011111221112112122221122211211111212211122222222111112111212122112122221122211111111111111111111111111", "positions_angstrom": [[2.293, 9.936, 7.469], [7.629, 0.606, 10.433], [3.256, 6.576, 11.658], [6.237, 4.191, 13.273], [10.026, 10.475, 7.674], [8.181, 5.5, 12.191], [7.614, 9.796, 6.365], [3.198, 8.731, 6.874], [0.568, 2.601, 8.942], [0.402, 10.042, 13.876], [9.346, 1.275, 5.577], [4.185, 1.292, 11.679], [1.461, 1.271, 8.95], [9.196, 4.045, 5.708], [3.653, 6.41, 13.206], [5.222, 5.52, 9.646], [5.358, 1.318, 12.834], [6.15, 9.936, 8.521], [1.002, 10.329, 8.368], [7.1, 4.303, 11.907], [3.392, 6.002, 7.751], [3.493, 7.612, 8.027], [1.158, 2.48, 19.182], [0.441, 7.893, 6.074], [5.853, 1.203, 6.559], [0.282, 7.858, 7.716], [1.754, 5.787, 7.817], [6.083, 5.442, 7.016], [2.585, 5.166, 11.29], [4.874, 0.326, 10.586], [0.398, 6.431, 8.526], [9.341, 2.633, 6.498], [4.518, 6.658, 10.595], [3.71, 2.712, 11.043], [2.081, 8.043, 5.802], [0.166, 2.857, 7.4], [4.703, 9.292, 6.393], [2.355, 3.638, 10.934], [6.062, 10.117, 6.904], [10.09, 9.16, 5.493], [4.774, 3.941, 15.262], [6.029, 2.026, 9.02], [9.7, 10.048, 12.755], [9.2, 10.286, 6.269], [0.961, 9.402, 9.716], [1.525, 3.713, 9.552], [0.767, 8.228, 10.796], [9.614, 5.577, 7.93], [10.567, 4.991, 13.182], [0.709, 6.833, 16.922], [9.679, 2.412, 9.774], [6.267, 6.156, 8.459], [5.321, 0.428, 15.644], [4.55, 5.86, 6.549], [10.119, 8.735, 11.846], [10.116, 6.56, 5.562], [7.469, 5.895, 6.243], [5.995, 3.833, 7.02], [8.076, 2.392, 7.477], [6.194, 0.561, 9.676], [1.331, 3.016, 12.007], [9.087, 5.544, 6.354], [8.746, 1.73, 10.898], [3.85, 4.76, 8.72], [2.203, 7.818, 11.479], [5.89, 9.089, 14.083], [6.134, 4.597, 10.612], [0.867, 3.598, 13.428], [6.465, 2.39, 7.502], [7.906, 2.907, 11.632], [0.304, 6.818, 10.074], [9.07, 5.478, 13.572], [4.218, 1.797, 18.324], [8.27, 0.856, 20.092], [4.892, 0.728, 22.24], [8.384, 1.99, 23.819], [10.14, 7.415, 20.206], [1.377, 6.184, 20.13], [1.52, 0.82, 20.165], [6.63, 3.141, 24.248], [6.577, 2.096, 19.767], [10.122, 8.837, 18.803], [10.13, 4.575, 22.716], [8.226, 4.486, 18.649], [4.892, 5.978, 22.234], [10.137, 0.699, 24.193], [1.381, 0.733, 22.235], [4.886, 7.237, 23.816], [9.249, 2.23, 19.187], [2.126, 4.034, 14.412], [10.14, 8.39, 24.246], [8.388, 8.706, 22.432], [4.889, 8.704, 22.427], [5.074, 9.872, 18.742], [1.434, 7.394, 18.33], [4.885, 1.99, 23.819], [6.66, 4.834, 20.579], [4.881, 6.044, 20.112], [5.0, 7.424, 18.612], [4.521, 2.199, 16.416], [2.822, 3.369, 16.907], [1.382, 1.99, 23.817], [7.196, 1.986, 14.798], [1.381, 3.457, 22.426], [1.384, 7.241, 23.812], [3.102, 7.29, 20.261], [6.673, 7.379, 20.415], [8.264, 6.989, 16.377], [6.641, 0.699, 24.19], [4.884, 3.452, 22.424], [3.134, 5.948, 24.178], [10.137, 9.827, 22.719], [8.38, 5.983, 22.235], [3.133, 4.571, 22.713], [8.382, 3.456, 22.428], [1.376, 5.981, 22.232], [4.922, 4.46, 18.818], [3.226, 2.063, 20.535], [8.296, 9.868, 18.688], [3.428, 5.549, 14.937], [3.094, 4.83, 20.601], [3.134, 8.388, 24.244], [9.988, 5.752, 17.209], [4.895, 0.922, 20.072], [10.104, 4.836, 20.5], [6.635, 5.948, 24.192], [7.077, 5.484, 16.202], [6.634, 8.389, 24.249], [3.015, 3.452, 18.991], [6.64, 9.823, 22.721], [8.392, 0.732, 22.237], [3.217, 8.747, 18.802], [8.359, 6.006, 20.088], [6.633, 4.574, 22.718], [1.41, 4.828, 18.652], [10.132, 3.142, 24.246], [3.134, 0.698, 24.186], [8.386, 7.238, 23.82], [3.133, 3.139, 24.244], [0.433, 2.345, 14.335], [1.379, 9.92, 18.699], [1.387, 8.707, 22.422], [10.131, 5.949, 24.188], [3.138, 9.823, 22.719], [2.645, 1.352, 15.428], [2.876, 0.644, 12.394], [2.182, 0.122, 14.056], [6.659, 8.48, 16.801], [10.179, 8.163, 16.777], [8.549, 4.237, 14.487], [8.955, 6.806, 14.492], [8.229, 10.14, 13.455], [9.762, 0.888, 11.84], [10.17, 3.775, 18.433], [1.519, 2.821, 15.742], [6.361, 2.999, 17.038], [6.584, 3.642, 18.756], [6.807, 3.872, 15.153], [1.835, 6.411, 15.882], [6.629, 10.042, 20.589], [8.198, 7.354, 18.488], [10.61, 3.079, 16.826], [4.921, 8.725, 15.722], [4.706, 6.909, 15.651], [3.481, 9.073, 16.889], [3.248, 9.241, 14.426], [6.587, 8.621, 18.939], [10.13, 10.3, 20.535], [3.19, 10.038, 20.515], [6.518, 0.407, 14.02]]}, "run_times": ["melt and quench of 2 cells with the learned potential PET-MAD, 64 runs (170 atoms): 2,696 to 5,265 s each on 4 vCPUs (AMD EPYC, Intel Xeon).", "r²SCAN relaxation, 128 runs (170 atoms): 122 to 1,030 s each on 16 vCPUs (AMD EPYC, Intel Xeon).", "HSE06 single point, 4 runs (170 atoms): 577 to 1,175 s each on 16 vCPUs (Intel Xeon)."]}